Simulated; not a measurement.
{"material": "amorphous Zr₆₃Hf₃₂La₅ oxide", "nominal_atomic_percent": {"Hf": 10.76, "La": 1.68, "O": 66.39, "Zr": 21.18}, "how_its_cells_were_made": "The learned potential PET-MAD-S 1.6 cooled 6 melts of about 100 atoms (starting temperature 4200 to 4400 K) at 92 to 290 K/ps, with its pressure corrected to DFT's, to 45% of their starting temperature, and then to 300 K in a few ps. VASP, in r²SCAN+rVV10 without spin, then relaxed each glass's atoms and volume at 0 K. Springs kept the hot anions from pairing. So fast a quench leaves more disorder than a real glass has, and the composition may really crystallise or unmix.", "cell": "Number 4 of 6. One cell's values scatter about the glass's.", "atoms_in_the_cell": {"Hf": 11, "O": 66, "Zr": 22}, "structure": {"method": "A learned potential's quench, last relaxed in r²SCAN+rVV10 by our DFT code.", "cubic_cell_side_angstrom": 10.634, "positions_angstrom": {"Hf": [[0.23, 3.46, 1.08], [5.7, 4.86, 1.35], [8.59, 5.48, 3.28], [5.34, 6.16, 5.23], [7.2, 8.41, 7.78], [1.14, 0.15, 5.5], [7.83, 10.38, 10.4], [10.48, 9.13, 8.2], [2.61, 7.79, 6.83], [0.67, 2.5, 7.55], [6.6, 1.81, 3.06]], "O": [[1.5, 7.76, 2.92], [1.74, 4.37, 10.53], [10.49, 2.54, 9.61], [1.83, 6.78, 5.33], [8.33, 5.69, 8.78], [8.89, 9.42, 6.93], [3.33, 3.35, 4.57], [10.63, 7.21, 0.21], [4.96, 4.61, 6.39], [2.23, 1.67, 6.33], [8.69, 8.29, 9.18], [7.7, 1.76, 9.77], [3.43, 9.59, 7.08], [1.49, 3.91, 2.68], [9.01, 7.51, 3.37], [4.23, 9.41, 9.85], [4.35, 5.26, 10.15], [6.21, 8.96, 0.77], [2.24, 4.0, 7.84], [5.3, 9.08, 3.49], [8.56, 1.54, 3.76], [0.84, 3.81, 5.61], [3.44, 9.02, 1.59], [4.52, 1.23, 10.18], [0.67, 0.31, 7.68], [7.67, 6.27, 1.52], [6.5, 9.38, 6.15], [8.53, 4.26, 4.97], [4.32, 7.85, 5.53], [2.19, 1.75, 9.12], [4.63, 1.13, 7.13], [6.81, 6.45, 3.97], [4.5, 1.13, 2.65], [3.66, 6.5, 7.98], [1.62, 9.67, 9.72], [6.73, 4.38, 10.35], [6.06, 1.01, 4.78], [9.9, 1.57, 1.25], [0.64, 10.13, 1.51], [1.05, 1.47, 3.75], [10.6, 5.68, 3.89], [3.8, 5.96, 3.86], [10.11, 1.51, 5.89], [6.72, 6.48, 6.84], [8.65, 9.23, 1.31], [9.75, 3.84, 7.64], [5.11, 6.78, 1.75], [6.14, 7.19, 9.24], [2.86, 9.86, 4.52], [9.68, 10.47, 9.63], [1.08, 7.3, 8.24], [4.17, 3.5, 1.51], [2.67, 7.13, 10.57], [10.29, 9.82, 4.33], [9.5, 3.8, 2.55], [6.65, 3.8, 2.79], [7.56, 1.38, 6.88], [0.87, 8.88, 6.3], [9.54, 6.83, 6.19], [7.78, 9.85, 3.64], [4.71, 3.25, 8.58], [7.11, 3.72, 7.86], [1.98, 1.99, 1.0], [9.58, 4.73, 0.15], [6.8, 0.75, 1.38], [6.65, 10.13, 8.8]], "Zr": [[8.16, 0.15, 5.53], [2.81, 2.25, 2.92], [7.09, 8.25, 2.65], [3.42, 3.14, 10.29], [3.68, 3.03, 6.69], [2.11, 5.82, 9.16], [0.65, 0.76, 10.43], [8.61, 3.58, 9.4], [10.15, 2.94, 4.36], [1.93, 5.01, 4.32], [4.66, 7.57, 10.58], [6.3, 1.73, 8.28], [8.79, 6.67, 10.49], [8.58, 5.24, 6.74], [3.28, 0.07, 8.71], [5.77, 5.18, 8.51], [3.47, 8.05, 3.45], [4.81, 10.14, 5.41], [10.58, 7.66, 4.66], [4.85, 10.49, 1.06], [9.55, 10.59, 2.57], [1.41, 8.37, 0.97]]}}, "density": {"method": "The volume that VASP's r²SCAN+rVV10 gave after the learned potential's quench.", "known_error": "It was 4% from the measured density (root mean square) in 45 oxide glasses and dense films.", "g_per_cm3": 6.94}, "thermal_conductivity": {"method": "Calculated by the harmonic theory of Allen and Feldman, in r²SCAN+rVV10 without spin, by our plane-wave PAW DFT code. That relaxed the cell's atoms again at its volume, to 0.003 eV/Å, and found its force constants by perturbation theory, at 500 eV and Γ. They were interpolated to 4×4×4 wavevectors, with the long-ranged forces of the Born charges. A mode's diffusivity sums its couplings to the others by the heat flux, and we gave that sum's delta function a Gaussian's standard deviation of 1.1 meV, which is four spacings of the lower half of the modes. The modes have Bose–Einstein statistics, and the structure is frozen at every temperature. Anharmonicity, the long free paths of sound waves, any electrons' heat and a film's interfaces are left out.", "known_error": "It usually reads low, and it failed its check on films. For about 55 bulk oxide glasses at room temperature, it gave a median 0.8 of the measured value, and 0.65 to 1.1 for eight in ten. About a quarter of those were measured as diffusivities, which we multiplied by our own heat capacities. For 19 oxide and nitride films the median was 0.8 too, but that range was 0.5 to 1.6, and it predicted the changes between one laboratory's films no better than assuming none. In–Zn and In–Ga–Zn oxides read 0.45 to 0.75, and no oxide of Hf or Zr could be checked. Other temperatures are nearly unchecked, and the cold values can be much lower still, as Si₃N₄'s was at 100 K.", "at_300_k_w_per_m_k": 0.999, "along_x_y_and_z_at_300_k_w_per_m_k": [0.962, 1.04, 0.995], "by_temperature_w_per_m_k": {"100 K": 0.482, "150 K": 0.68, "200 K": 0.824, "250 K": 0.927, "300 K": 0.999, "400 K": 1.09, "500 K": 1.14, "600 K": 1.17}}, "dielectric_response": {"method": "Perturbation theory in r²SCAN+rVV10 by our DFT code, on a shifted 2×2×2 mesh, with the ions' part from the harmonic modes at Γ. One soft mode can dominate that part in a cell.", "known_error": "These weren't themselves checked against measurements. In 356 oxide cells both constants were a median 2% above those of a method in VASP, whose static constant erred by about 25% against measured oxides. That one was 1.6 to 1.8 times too high for five of nine films with much La or Zr, and only 0.4 to 0.6 of the four highest measured constants, those of Nb₂O₅, SrTa₂O₆, LaLuO₃ and a bismuth borate.", "electronic_dielectric_constant": 4.72, "static_dielectric_constant": 24.1, "mean_born_charges_e": {"Hf": 5.09, "O": -2.57, "Zr": 5.16}}, "notes_on_the_results": {"remarks": ["1 of the 6 melts showed Bragg peaks at first, and ended amorphous only when cooled again, faster."]}, "run_times": ["r²SCAN+rVV10 relaxation, perturbation theory with a field and Allen–Feldman sums in our DFT code (99 atoms): 632 s on 16 vCPUs (AMD EPYC)."]}